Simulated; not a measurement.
{"formula": "Sc6As3TeS2", "space_group": "C2/m", "property": "electric field gradients and quadrupole couplings", "method": {"name": "r²SCAN", "program": "dft", "known_error": "In our tests on 74 crystals, 83 quadrupole couplings of various elements lay typically 10% from the measured ones, and within 25% four times in five, though small ones can be far off."}, "notes": ["The gradients are for atoms at rest. Vzz is the tensor's principal value of largest size. A coupling is the size of eQVzz/h, for the isotope's tabulated quadrupole moment Q (Stone, IAEA, INDC(NDS)-0833, 2021). A site's number counts its element's sites in the structure's order.", "Spin–orbit coupling is left out, which can move the gradients at and beside Te. In our tests it moved some heavy elements' by next to nothing, and Bi's in Bi₂Se₃ by over half."], "caution": "Some of these results are doubtful; see the notes after them.", "values": {"sites": {"Sc1": {"Vzz_1e21_V_per_m2": -0.44, "asymmetry": 0.37, "isotope": "45Sc", "quadrupole_coupling_size_MHz": 2.32, "highest_NQR_line_MHz": 0.49}, "Sc2": {"Vzz_1e21_V_per_m2": -1.34, "asymmetry": 0.12, "isotope": "45Sc", "quadrupole_coupling_size_MHz": 7.11, "highest_NQR_line_MHz": 1.52}, "Sc3": {"Vzz_1e21_V_per_m2": 1.48, "asymmetry": 0.06, "isotope": "45Sc", "quadrupole_coupling_size_MHz": 7.85, "highest_NQR_line_MHz": 1.68}, "As1": {"Vzz_1e21_V_per_m2": 4.54, "asymmetry": 0.14, "Vzz_axis": "towards a neighbouring Sc", "isotope": "75As", "quadrupole_coupling_size_MHz": 34.1, "highest_NQR_line_MHz": 17.1}, "As2": {"Vzz_1e21_V_per_m2": -2.53, "asymmetry": 0.28, "Vzz_axis": "towards a neighbouring Sc", "isotope": "75As", "quadrupole_coupling_size_MHz": 19.0, "highest_NQR_line_MHz": 9.63}, "Te": {"Vzz_1e21_V_per_m2": 2.84, "asymmetry": 0.1}, "S": {"Vzz_1e21_V_per_m2": 0.57, "asymmetry": 0.53, "isotope": "33S", "quadrupole_coupling_size_MHz": 0.956, "highest_NQR_line_MHz": 0.5}}}, "structure": {"cell": {"a": 16.822, "b": 3.858, "c": 7.764, "beta": 103.24}, "sites": [["Sc", "4i", 0.1682, 0, 0.0846], ["Sc", "4i", 0.1769, 0, 0.5895], ["Sc", "4i", 0.4972, 0, 0.2248], ["As", "2a", 0, 0, 0], ["As", "4i", 0.3369, 0, 0.668], ["Te", "2c", 0, 0, 0.5], ["S", "4i", 0.331, 0, 0.1639]], "relaxed_in": "r²SCAN", "starting_structure": "a calculated one from the Alexandria database"}, "ground_state": {"method": "r²SCAN", "program": "dft", "energy_above_hull_meV_per_atom": 52, "magnetic_order": "none"}, "notes_on_the_results": {"notes": ["By Löwdin's projections, As1's p orbital along the axis of Vzz holds 1.38 electrons, and the two across it 1.39 each on average; As2's p orbital along the axis of Vzz holds 1.40 electrons, and the two across it 1.39 each on average. These counts move charge from anions to cations, so they compare only between sites with like neighbours, and to about 0.03 electron. In our tests an imbalance of under 0.2 electron followed the gradient poorly.", "At Sc1, Sc2, Sc3, Te and S, a coarser mesh of k-points may change the gradient by up to a quarter, or by 0.04 × 10²¹ V/m² where it is small."]}, "run_times": {"this_property": ["r²SCAN single point with electric field gradients, 2 runs (12 atoms): 15 s (392 k-points) and 23 s (864 k-points) on 16 vCPUs (AMD EPYC).", "r²SCAN single point (12 atoms, 392 k-points): 19 s on 16 vCPUs (AMD EPYC).", "Together these used 15 vCPU-minutes."]}}